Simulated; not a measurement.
{"film": "amorphous In–Zn oxide (In:Zn = 1:2)", "defect": "an oxygen vacancy", "method": "Plane-wave PAW DFT in our DFT code, at the one k-point (¼, ¼, ¼) and at the film's own fixed lattice. r²SCAN found the structures, with the middle of a smooth cutoff at 330 eV in the searches and then at 540 eV. HSE06, DD-PBE0 and HISS are single points at those structures, at 510 eV. DD-PBE0 has 1/ε∞ = 0.249 of exact exchange, by the film's calculated ε∞, and HISS is a double range-separated hybrid. An even number of electrons was relaxed without spin, and then tested for a lower magnetic state in r²SCAN, but in the hybrids only at saddles with a narrow gap. \"HSE06, relaxed\" is no single point, but has each structure converged again in HSE06. At each charge DFT relaxed starting structures about the site, and for a full shell that stayed there a learned potential proposed more. The lowest form at the site was taken, which needn't be the lowest in the cell. Where hops were searched, it then settled, step by step, into any lower minimum that it reaches with its electrons kept, either over less than 0.2 eV or, if that minimum is no hop away, by a way no higher than its lowest hop. Values are for the settled form unless they say otherwise. A vacancy lies at that O site of the perfect film which is left over when all O are matched to those by the least movement, so it can move while trapped electrons stay on some of the same metals. An ionised one often settles at another site, and its main level then includes that move. Annealing, which wasn't done, would let an ionised one find lower sites and the glass close up further about it, and so raise its levels. A formation energy has the Fermi level at the conduction edge, counts O from ½O₂ and H from ½H₂ at rest, and has Kumagai and Oba's correction for a charge's images. A level (q/q′) is the Fermi level at which those charges tie. Levels are counted from the same method's conduction edge in the perfect cell, with its atoms at rest, so a negative one is in the gap and a positive one in the band. A hop moves an O or H by over 1.5 Å to another site, or changes what an H is bonded to. It keeps any trapped electrons at every minimum and saddle on its way, and in r²SCAN has a barrier back of at least 0.15 eV. Its barrier is r²SCAN's highest saddle over the start, with no zero-point energy or correction for images. Where it has several, those within 0.1 eV of that one were tested too, and some lower ones, as where its prefactor is large. Its rate adds the waiting time over any of them that lengthens the wait by a quarter or more in some method. An untested one may still be the slowest. A rate is along that one way, and counts no time in any minimum but the start. A hop's end may fall further. A single hop may be undone, so these aren't the activation energies of diffusion. Rates are from harmonic transition-state theory with quantum modes and no thermal expansion, times Skodje and Truhlar's tunnelling factor for a parabolic barrier. A prefactor is one saddle's rate divided by exp(−barrier/kT), so it includes the zero-point energy, which the barrier leaves out. Every method's rate has r²SCAN's prefactor, in which any other mode within 15 cm⁻¹ of zero counts as 15. A site that has no such form, as one that traps nothing, has no value. A hop is a site's lowest of its sort in r²SCAN, even where the defect would sooner ionise. A site has no value where none of that sort was converged, and may have none where its search suggests a lower one, so those that have one needn't be typical. Nor has it one in a method in which the hop is shallow, with a filled level at its start or a counted saddle over the conduction edge or within 0.3 eV of it. Two sites of a cell that give the same values, as where they lead to one form, count once. Each quantity is over the sites that have it in all the methods shown, and a method that lacks over a fifth of its sites isn't shown. Sites are grouped by the metals about the vacant site, the hydroxyl's O or the hydride, and for a level about the O that was taken out.", "film's_making": "The film is modelled by 7 cubic, periodic and stoichiometric cells of 156 atoms, with no surface and no hydrogen of their own. A learned potential cooled each from a melt, at 10 K/ps from 1,900 to 700 K, at no pressure. 1 more of this film's cells was dropped for beginning to crystallise. r²SCAN relaxed the cells to zero pressure, though a cube keeps a shear stress of about 1 GPa, and aged them: it put a vacancy (neutral, and +2) or a proton at each O, or a hydride beside each metal atom, relaxed, undid that and relaxed again, and kept any form that was over 0.04 eV lower with no O–O or metal–metal bond. A wider search can still find lower ones. A sputtered or ALD film isn't made so, and its structure may differ.", "known_errors": {"levels": "At 34 sites r²SCAN's search was repeated with twice the effort and another seed. Of their 60 forms, 49 kept their energy within 0.05 eV. Seven came out lower, by up to 0.4 eV (about 30% of r²SCAN's gap), and four higher, by up to 0.75. Forms in five compositions were relaxed again in cells eight times as large, in r²SCAN at the lower cutoff and with no new search. Some bare vacancies then gave their electrons to the band, and fell by 0.4 to 1.5 eV (30% of r²SCAN's gap or more), so the small cell can hold forms that a film wouldn't. They were all three neutral ones whose filled level lay within 0.3 eV of the conduction edge, three of 13 from there to 0.7, and seven of nine at +1 within 0.6, but none of 13 deeper forms. With electrons kept at the defect, 39 levels moved by 0.05 eV (root mean square; 4% of that gap), and 81 formation energies by 0.06, but 20 others, in which more than five atoms move over 0.5 Å, by 0.18 (15%). At the same structures, 16 r²SCAN levels differed in VASP by 0.04 eV, and 40 formation energies by 0.07 (root mean squares; 3 and 5% of the gap). From each method's conduction edge, 29 levels lay on average 0.57 eV higher in r²SCAN than in the RPA with G₀W₀'s edge, and 0.40 higher in HSE06 (19 and 14% of G₀W₀'s gap). DD-PBE0's and HISS's differed from the RPA's by 2 and 5% of it (root mean squares), though their gaps are 17% wider. Where the ionised vacancy barely stays at its site, how far it settles depends on the search. ", "hops": "At 34 sites r²SCAN's search was repeated with twice the effort and another seed. Of their 50 lowest barriers, 37 stayed within 0.05 eV. The rest moved by a median of 24%, and three several-fold, mostly as the defect began in another form. At the full cutoff and with opposite finite differences, 12 hops' r²SCAN prefactors moved by 0.08 of a decade (root mean square; 20%), but the harmonic approximation itself wasn't tested. Converged again in cells eight times as large, in r²SCAN at the lower cutoff, 61 barriers moved by 0.10 eV (root mean square; 12% of their mean), and most where the defect rearranges the film widely. Nine more had saddles whose filled level lay over r²SCAN's conduction edge or within 0.3 eV of it, and at least four of those ionised. Even with their electrons kept at the defect, the nine fell by 25% on average (17% in HSE06 at those structures), and two by over 75%. At the same structures, 31 r²SCAN barriers differed in VASP by 0.05 eV (root mean square; 6%). Against the RPA at the same structures, 36 barriers of defects with H were on average 12% lower in r²SCAN, and 7 to 8% in HSE06 and DD-PBE0, while HISS's scattered by 12%. For 24 of bare vacancies, the root mean square difference was 5% in HSE06 and DD-PBE0, 10% in r²SCAN and 14% in HISS. "}, "lab_check": {"levels": "We found no measured thermodynamic level or formation energy of this defect in an amorphous film, so those and their trends with composition are unchecked. In crystalline ZnO, each method makes the vacancy deep, with no stable +1 charge, as is observed. Its filled level's depth there was 32% (1.0 eV) less than its absorption peak's energy in HSE06, which misses our bar of 0.8 eV, and 9 to 11% less in DD-PBE0 and HISS. With no bar set, 53 neutral vacancies' filled levels in amorphous InGaZnO₄ were compared with the mean optical depths of states in two sorts of transistor, which were put down to vacancies only by comparison with DFT. On average HSE06's were 17 and 31% too shallow, DD-PBE0's 36 and 13% too deep, and HISS's within 15%. HSE06's gap of amorphous InGaZnO₄ is 21% under measured ones, and DD-PBE0's and HISS's are 8 to 9% over.", "hops": "We found no measured barrier or rate that is known to be this defect's, so these values are unchecked. Models of films' anneals and transistors' drift that were built on like calculations have missed their tests against measurements."}, "density_g/cm³": 6.17, "sites": "28 in 7 cells, each chosen at random, apart from its cell's others", "of_which_are_in_a_lower_form_of_their_cell,_to_which_the_defect_led,_and_needn't_be_typical": 3, "mean_gap_eV": {"r²SCAN": 0.94, "HSE06": 2.04, "DD-PBE0": 2.72, "HISS": 2.93, "HSE06, relaxed": 2.1}, "sites_that_trap_no_further_electrons_in_r²SCAN,_which_alone_searched_them": 2, "other_sites_by_their_stable_charge_at_the_conduction_edge,_before_any_hop": {"r²SCAN": {"+2": 25, "0": 1}, "HSE06": {"+2": 22, "0": 4}, "DD-PBE0": {"0": 15, "+2": 11}, "HISS": {"0": 14, "+2": 12}, "HSE06, relaxed": {"+2": 19, "0": 4}}, "sites_whose_lowest_way_out_found_in_r²SCAN_is_to_ionise,_by_charge": {"0": 25}, "the level (+2/0) from the conduction edge, in eV": {"sites": 23, "mean": {"r²SCAN": 0.52, "HSE06": 0.31, "DD-PBE0": 0.01, "HISS": 0.0, "HSE06, relaxed": 0.28}, "standard_deviation": {"r²SCAN": 0.3, "HSE06": 0.33, "DD-PBE0": 0.33, "HISS": 0.37, "HSE06, relaxed": 0.34}, "least": {"r²SCAN": 0.0, "HSE06": -0.2, "DD-PBE0": -0.51, "HISS": -0.63, "HSE06, relaxed": -0.23}, "most": {"r²SCAN": 1.1, "HSE06": 0.97, "DD-PBE0": 0.67, "HISS": 0.74, "HSE06, relaxed": 0.95}, "HSE06's_mean_by_the_metals": {"In2Zn2": "0.39 at 8 sites", "InZn3": "0.08 at 5 sites"}, "note": "It leaves out the 2 at which r²SCAN traps nothing, and so is probably too deep for the film as a whole. At 8 of those 23 sites it rests on a form that is shallow in r²SCAN, with a filled level over the conduction edge or within 0.3 eV of it, and half or more of such forms ionised in a larger cell."}, "the level (+2/0) from the conduction edge once each charge has made the most downhill of its lowest few hops, if any, in eV": {"sites": 26, "mean": {"r²SCAN": 0.69, "HSE06": 0.5, "DD-PBE0": 0.21, "HISS": 0.22}, "standard_deviation": {"r²SCAN": 0.31, "HSE06": 0.31, "DD-PBE0": 0.31, "HISS": 0.33}, "least": {"r²SCAN": 0.0, "HSE06": -0.19, "DD-PBE0": -0.5, "HISS": -0.47}, "most": {"HSE06": 1.4, "DD-PBE0": 1.1, "HISS": 1.13}, "HSE06's_mean_by_the_metals": {"In2Zn2": "0.51 at 9 sites", "InZn3": "0.38 at 6 sites"}, "note": "It leaves out the 2 at which r²SCAN traps nothing, and so is probably too deep for the film as a whole. At 8 of those 26 sites it rests on a form that is shallow in r²SCAN, with a filled level over the conduction edge or within 0.3 eV of it, and half or more of such forms ionised in a larger cell."}, "the level (+2/0) from the conduction edge with both charges at the chosen site, before any settling elsewhere, in eV": {"sites": 23, "mean": {"r²SCAN": 0.31, "HSE06": 0.1, "DD-PBE0": -0.2, "HISS": -0.21, "HSE06, relaxed": 0.07}, "standard_deviation": {"r²SCAN": 0.42, "HSE06": 0.44, "DD-PBE0": 0.44, "HISS": 0.47, "HSE06, relaxed": 0.44}, "least": {"r²SCAN": -0.83, "HSE06": -0.99, "DD-PBE0": -1.3, "HISS": -1.28, "HSE06, relaxed": -1.0}, "most": {"r²SCAN": 1.1, "HSE06": 0.97, "DD-PBE0": 0.67, "HISS": 0.73, "HSE06, relaxed": 0.95}, "HSE06's_mean_by_the_metals": {"In2Zn2": "0.16 at 8 sites", "InZn3": "0.08 at 5 sites"}, "note": "It leaves out the 2 at which r²SCAN traps nothing, and so is probably too deep for the film as a whole. At 8 of those 23 sites it rests on a form that is shallow in r²SCAN, with a filled level over the conduction edge or within 0.3 eV of it, and half or more of such forms ionised in a larger cell."}, "the formation energy at charge +2, in eV": {"sites": 27, "mean": {"r²SCAN": 2.36, "HSE06": 2.56, "DD-PBE0": 3.17, "HISS": 3.61, "HSE06, relaxed": 2.61}, "standard_deviation": {"r²SCAN": 0.59, "HSE06": 0.64, "DD-PBE0": 0.64, "HISS": 0.69, "HSE06, relaxed": 0.64}, "least": {"r²SCAN": 1.15, "HSE06": 1.19, "DD-PBE0": 1.8, "HISS": 2.07, "HSE06, relaxed": 1.23}, "most": {"r²SCAN": 3.45, "HSE06": 3.68, "DD-PBE0": 4.29, "HISS": 4.78, "HSE06, relaxed": 3.73}, "HSE06's_mean_by_the_metals": {"In2Zn2": "2.44 at 10 sites", "InZn3": "2.54 at 9 sites"}}, "the formation energy at charge 0, in eV": {"sites": 24, "mean": {"r²SCAN": 3.37, "HSE06": 3.15, "DD-PBE0": 3.17, "HISS": 3.58, "HSE06, relaxed": 3.14}, "standard_deviation": {"r²SCAN": 0.34, "HSE06": 0.34, "DD-PBE0": 0.35, "HISS": 0.38, "HSE06, relaxed": 0.34}, "least": {"r²SCAN": 2.59, "HSE06": 2.31, "DD-PBE0": 2.33, "HISS": 2.77, "HSE06, relaxed": 2.31}, "most": {"r²SCAN": 3.84, "HSE06": 3.66, "DD-PBE0": 3.71, "HISS": 4.3, "HSE06, relaxed": 3.62}, "HSE06's_mean_by_the_metals": {"In2Zn2": "3.19 at 9 sites", "InZn3": "2.97 at 5 sites"}, "note": "At 8 of those 24 sites it rests on a form that is shallow in r²SCAN, with a filled level over the conduction edge or within 0.3 eV of it, and half or more of such forms ionised in a larger cell."}, "the trapped electrons' Kohn–Sham level, where it's the highest filled one, at charge 0, from the conduction edge, in eV": {"sites": 23, "mean": {"r²SCAN": -0.39, "HSE06": -0.97, "DD-PBE0": -1.61, "HISS": -1.47, "HSE06, relaxed": -1.05}, "standard_deviation": {"r²SCAN": 0.26, "HSE06": 0.37, "DD-PBE0": 0.38, "HISS": 0.46, "HSE06, relaxed": 0.29}, "least": {"r²SCAN": -0.85, "HSE06": -1.58, "DD-PBE0": -2.24, "HISS": -2.16, "HSE06, relaxed": -1.6}, "most": {"r²SCAN": 0.17, "HSE06": -0.14, "DD-PBE0": -0.72, "HISS": -0.34, "HSE06, relaxed": -0.62}, "HSE06's_mean_by_the_metals": {"In2Zn2": "-0.87 at 9 sites", "InZn3": "-0.94 at 4 sites"}, "note": "It leaves out any site whose level is buried in the valence band in one of these methods, and so may be too shallow. At 8 of those 23 sites it rests on a form that is shallow in r²SCAN, with a filled level over the conduction edge or within 0.3 eV of it, and half or more of such forms ionised in a larger cell."}, "the barrier of the lowest hop found at charge +2 (the vacancy moves), in eV": {"sites": 26, "mean": {"r²SCAN": 0.5, "HSE06": 0.51, "DD-PBE0": 0.51, "HISS": 0.53, "HSE06, relaxed": 0.51}, "standard_deviation": {"r²SCAN": 0.22, "HSE06": 0.25, "DD-PBE0": 0.25, "HISS": 0.34, "HSE06, relaxed": 0.25}, "least": {"r²SCAN": 0.24, "HSE06": 0.14, "DD-PBE0": 0.15, "HISS": 0.11, "HSE06, relaxed": 0.16}, "most": {"r²SCAN": 1.12, "HSE06": 1.27, "DD-PBE0": 1.28, "HISS": 1.58, "HSE06, relaxed": 1.29}, "HSE06's_mean_by_the_metals": {"In2Zn2": "0.50 at 10 sites", "InZn3": "0.61 at 9 sites"}}, "log10 of the rate per second of the lowest hop found at charge +2 (the vacancy moves), at 100 °C": {"sites": 26, "mean": {"r²SCAN": 6.3, "HSE06": 6.1, "DD-PBE0": 6.1, "HISS": 5.8, "HSE06, relaxed": 6.1}, "standard_deviation": {"r²SCAN": 2.8, "HSE06": 3.1, "DD-PBE0": 3.1, "HISS": 3.9, "HSE06, relaxed": 3.1}}, "log10 of the rate per second of the lowest hop found at charge +2 (the vacancy moves), at 250 °C": {"sites": 26, "mean": {"r²SCAN": 8.2, "HSE06": 8.1, "DD-PBE0": 8.1, "HISS": 7.9, "HSE06, relaxed": 8.1}, "standard_deviation": {"r²SCAN": 2.0, "HSE06": 2.2, "DD-PBE0": 2.2, "HISS": 2.7, "HSE06, relaxed": 2.2}}, "log10 of the rate per second of the lowest hop found at charge +2 (the vacancy moves), at 400 °C": {"sites": 26, "mean": {"r²SCAN": 9.2, "HSE06": 9.2, "DD-PBE0": 9.2, "HISS": 9.0, "HSE06, relaxed": 9.2}, "standard_deviation": {"r²SCAN": 1.6, "HSE06": 1.7, "DD-PBE0": 1.7, "HISS": 2.0, "HSE06, relaxed": 1.7}, "note": "At 1 of the 28 sites the hop is too fast for the theory in some method, and the mean takes its formula's rate all the same, up to kT/h."}, "the barrier of the lowest hop found at charge 0 (the vacancy moves), in eV": {"sites": 11, "mean": {"DD-PBE0": 1.87, "HISS": 2.13}, "standard_deviation": {"DD-PBE0": 0.59, "HISS": 0.7}, "least": {"DD-PBE0": 0.74, "HISS": 0.65}, "most": {"DD-PBE0": 2.58, "HISS": 2.96}, "note": "In r²SCAN the defect would probably ionise first at 10 of them, and the hop is shallow at 9 of them, where a larger cell would probably lower its barrier."}, "log10 of the rate per second of the lowest hop found at charge 0 (the vacancy moves), at 100 °C": {"sites": 10, "mean": {"DD-PBE0": -12.5, "HISS": -16.5}, "standard_deviation": {"DD-PBE0": 6.7, "HISS": 6.9}}, "log10 of the rate per second of the lowest hop found at charge 0 (the vacancy moves), at 250 °C": {"sites": 10, "mean": {"DD-PBE0": -4.8, "HISS": -7.7}, "standard_deviation": {"DD-PBE0": 4.9, "HISS": 4.9}}, "log10 of the rate per second of the lowest hop found at charge 0 (the vacancy moves), at 400 °C": {"sites": 10, "mean": {"DD-PBE0": -0.6, "HISS": -2.8}, "standard_deviation": {"DD-PBE0": 3.8, "HISS": 3.8}}}